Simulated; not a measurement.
{"formula": "YbOsB2", "space_group": "Pnma", "property": "magnetic ground state among collinear orders", "method": {"name": "r²SCAN", "program": "dft", "known_error": "On compounds of Ce, Yb and the actinides in our tests, it told rightly whether a magnet has a net moment or is an antiferromagnet in 29 of 41, and gave moments to 30 of 43 that have no magnetic order."}, "notes": ["The moments are spins alone, and a site's is that within a sphere whose radius is about 0.4 of its atom's shortest bond.", "The values with spin–orbit coupling rest on a further run, with no atom moved and the spins started along c. All the others leave it out.", "r²SCAN binds trivalent Yb too weakly, by about 0.6 eV for each Yb atom beyond its usual error, and divalent YbCl₂ by 0.4, in our tests against measurement. It also puts Yb's filled 4f levels too high, which narrows the gap of a compound of divalent Yb or closes it."], "caution": "Some of these results are doubtful; see the notes after them.", "structure": {"cell": {"a": 5.813, "b": 5.234, "c": 6.31}, "sites": [["Yb", "4c", 0.0107, 0.25, 0.1625], ["Os", "4c", 0.1804, 0.25, 0.6874], ["B", "8d", 0.1349, 0.5769, 0.4618]], "relaxed_in": "r²SCAN", "starting_structure": "a calculated one from the Materials Project"}, "values": {"magnetic_order": "antiferromagnetic", "kind_of_order_is_decided_in_this_method": false, "net_moment_μB_per_formula_unit": 0.0, "site_moments_μB": {"Yb": [0.21, -0.21]}, "with_spin_orbit": {"sizes_of_spin_moments_μB": {"Yb": 0.13}}, "without_it_on_the_same_k_points": {"sizes_of_spin_moments_μB": {"Yb": 0.21}}}, "ground_state": {"method": "r²SCAN", "program": "dft", "energy_above_hull_meV_per_atom": 0}, "notes_on_the_results": {"notes": ["The magnetic order is undecided, since the lowest states are too close to rank with confidence. The values are for one of them. Spins are opposed in all of the Yb–Yb pairs at 3.11 Å and in all at 3.33 Å. The spins form alternating (110) layers, 1.9 Å apart. Only some starts reach its moments, and DFT often gives such a metal moments that the real one lacks, so this one's may not be real.", "This is the lowest state found from 15 collinear starts. With the full k-points, and relaxed only where that promised a gain, this state lies 0.4 meV per Yb below the state without moments. Relaxing this order promised next to no gain, so its structure is the one to which the parallel start relaxed.", "Spin–orbit coupling takes the ground state's density of states at the Fermi level from 0.22 to 0.54 per eV per atom. So large a change may come from a sharp peak, and is then unreliable."]}}